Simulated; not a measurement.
{"formula": "HfNbN", "space_group": "P3m1", "property": "optical response and colour of a metal", "method": {"name": "r²SCAN", "program": "dft", "known_error": "In our tests on 21 metals, its reflectance near 633 nm missed the measured one by 4 percentage points in the median, but by 19 to 28 in copper, TiN and AuAl₂, and in an earlier test by 38 in VN."}, "notes": ["The spectrum is that of independent particles, without local fields or spin–orbit coupling. The free electrons' damping isn't calculated, but taken as 0.1 eV. The transitions between bands are smeared by 0.1 eV, and their lifetimes, which would smooth peaks and dips, are left out.", "A reflectance is a flat surface's at normal incidence, and the colour is that of its mirror reflection in daylight. They and ε are means over polarisations. The film is free-standing and has that mean ε, and the sunlight is AM1.5G. The sphere is far smaller than the wavelength, and a value for a range is a mean over photon energy.", "The lowest plasmon is taken as the first energy at which ε₁ rises through zero with an ε₂ under 2, or under 5 if that zero is sharp. The strongest peak of energy loss can lie far higher. Over 8 eV ε₁ often grazes zero, so the plasmon can be many eV wide, and another zero could have counted. Its energy hasn't been tested against measurement."], "values": {"unscreened_plasma_energy_of_free_electrons_eV": 2.8, "least_unscreened_plasma_energy_over_polarisations_eV": 2.59, "polarisation_of_plasmon_and_onset": "along c", "lowest_plasmon_eV": 18.37, "interband_onset_eV": 0.3, "reflectance_percent": {"450 nm": 49, "550 nm": 52, "633 nm": 53, "650 nm": 53}, "permittivity_at_633_nm": {"ε1": 4.4, "ε2": 23}, "interband_ε2": {"0.5 eV": 27, "0.75 eV": 49, "1 eV": 40, "1.25 eV": 30, "1.5 eV": 25, "2 eV": 22, "3 eV": 16, "5 eV": 7.9}, "colour_CIELAB": {"L*": 77, "a*": 1, "b*": 3, "C*": 4}, "sunlight_absorbed_by_an_opaque_piece_percent": 45, "daylight_through_a_10_nm_film_percent": 22, "width_of_hyperbolic_range_eV": 0.0, "absorption_of_a_small_sphere_in_water_um2_per_um3": {"400 to 700 nm": 13, "700 to 1350 nm": 4.5}, "mean_interband_ε2_from_800_to_2500_nm": 37}, "structure": {"cell": {"a": 3.159, "c": 5.025}, "sites": [["Hf", "1a", 0, 0, 0], ["Nb", "1b", "1/3", "2/3", 0.4962], ["N", "1c", "2/3", "1/3", 0.7475]], "relaxed_in": "r²SCAN", "starting_structure": "a calculated one from the Alexandria database"}, "ground_state": {"method": "r²SCAN", "program": "dft", "energy_above_hull_meV_per_atom": 78, "magnetic_order": "none"}, "notes_on_the_results": {"notes": ["The free electrons' plasma energy is 2.80 eV (2.6 across c and 3.2 along c). The plasmon is given for light polarised along c, where the crystal conducts best. That polarisation's ε₁ first rises through zero at 0.40 eV, but with an ε₂ of 20 that is too damped to count as a plasmon. The lowest zero that is sharp, or has little loss, is the plasmon at 18.37 eV.", "Up to 8 eV, the mean ε₂ of the transitions between bands has a local peak of 50 at 0.8 eV. For light polarised along c, the ε₂ of the transitions between bands first reaches 1 at 0.30 eV. A clear window, in which it stays under 1 just above the plasmon, is looked for only where the plasmon lies under 5 eV.", "At 633 nm, by axis, ε is 6.8 + 23i across c and −0.47 + 23i along c. Depending on the polarisation, it reflects 52% across c and 56% along c, a contrast of 4 points.", "The absorption of a small sphere of it in water has no strong, clear peak between 0.5 and 5 eV, but rises to 55 μm² per μm³ by 5 eV. The sphere's plasmon needs ε₁ near −3.5 and a small ε₂.", "From 2.96 eV to 3.93 eV, ε₁ is negative for one polarisation and positive for another, and that is the widest of several such stretches. But to count as hyperbolic it has to be larger in size than ε₂ in both, and no such range is 0.05 eV wide. Within that stretch it comes nearest at 3.48 eV, where ε is 2.0 + 13i across c and −2.0 + 11i along c."]}, "run_times": {"this_property": ["r²SCAN single point with independent-particle optics (3 atoms, 1,728 k-points, 48 bands, k·p interpolation between the k-points): 27 s on 4 vCPUs (Intel Xeon)."]}}